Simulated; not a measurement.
{"formula": "La3CuSiSe7", "space_group": "P6_3", "property": "self-trapping of a carrier as a small polaron", "of": {"carrier": "electron"}, "method": {"name": "r²SCAN+rVV10 supercell at one k-point, searched from several distortions in PBEsol, with the carrier's self-interaction avoided by taking its energy from an orbital of the distorted, neutral cell and its forces from a run with a twentieth of it", "program": "VASP 6.6.1, with our DFT code for the permittivities", "known_error": "In 34 cases in oxides and halides, of which only three were free holes, it agreed with measurement on whether a carrier traps itself."}, "notes": ["Only a few of the crystal's bonds and sites were distorted, so a trap elsewhere isn't ruled out.", "The remaining notes are on the crystal's structure and ground state.", "r²SCAN+rVV10 puts Cu's and Ag's filled d levels too high, so such a compound's gap is typically 0.6 to 1.1 eV too narrow, and can close."], "structure": {"cell": {"a": 10.713, "c": 6.099}, "sites": [["La", "6c", 0.1281, 0.3565, 0], ["Cu", "2a", 0, 0, 0.4748], ["Si", "2b", "1/3", "2/3", 0.5874], ["Se", "2b", "1/3", "2/3", 0.2191], ["Se", "6c", 0.0899, 0.2516, 0.4855], ["Se", "6c", 0.1079, 0.5837, 0.7292]], "relaxed_in": "r²SCAN+rVV10", "starting_structure": "a calculated one from the Materials Project"}, "values": {"trapping_energy_eV": 0.0}, "ground_state": {"method": "r²SCAN+rVV10", "program": "our DFT code", "energy_above_hull_meV_per_atom": 0, "magnetic_order": "none"}, "notes_on_the_results": {"notes": ["The supercell has 48 atoms, and its images lie 10.7 Å apart. In that cell, at one mean-value k-point, away from Γ, VASP relaxed one starting distortion with PBEsol, in which it never bound the electron, and then that one with r²SCAN+rVV10. In r²SCAN+rVV10, at that k-point, the undistorted cell's lowest empty orbital is 82% on La and 15% on Se, counting only what lies within spheres about the atoms, which would miss much of it if it is s-like.", "No self-trapped electron was found. From the likeliest starting structure it spread too far to count as localised in both functionals, even when the forces that it exerts on the atoms were artificially increased. So the trapping energy is given as 0. A large polaron, wider than the cell, isn't ruled out.", "A starting distortion around a single atom was calculated for La, and for no other element. Much of the conduction-band bottom lies on La, whose 4f levels r²SCAN+rVV10 puts too low, so the result is less certain than usual."]}, "run_times": {"this_property": ["Our DFT code, r²SCAN single point (24 atoms, 36 k-points): 43 s on 4 vCPUs (AMD EPYC).", "Our DFT code, r²SCAN single point (24 atoms, 96 k-points): 17 s on 16 vCPUs (AMD EPYC).", "Our DFT code, r²SCAN single point with band energies, 2 runs (24 atoms, 36 k-points): 35 s (bands at 37 k-points) and 36 s (bands at 27 k-points) on 16 vCPUs (AMD EPYC).", "Our DFT code, r²SCAN DFPT Γ-point phonons, permittivity and Born charges with their ground state (24 atoms, 45 k-points, further k-points of its own for the field's response): 3.4 min on 16 vCPUs (AMD EPYC).", "pydefect, finite-size charge corrections: 3 s on 4 vCPUs (AMD EPYC)."]}}